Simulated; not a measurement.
{"formula": "CoAsO4", "space_group": "Imma", "property": "Bader charges", "method": {"name": "r²SCAN+U (U = 2.3 eV on Co), with Bader's analysis of the density", "program": "our DFT code", "known_error": "In our tests on over 100 crystals, our DFT code's and VASP's mean charges of an element differed by 0.01 e in the median, and by about 0.3 e at most, in perchlorates, where our DFT code's match a calculation with all the electrons."}, "notes": ["Sites are numbered by element in the order of the structure's list, and are given only where an element's atoms differ by 0.05 e or more.", "A Bader charge is not an oxidation state: in a salt it's usually smaller, and in an alloy it also counts how the atoms share the space.", "Our own script averages the atoms' charges, and gives any maximum of the density on a bond between two like atoms of a non-metal or metalloid to those atoms.", "The remaining notes are on the crystal's structure and ground state.", "In a compound of low-spin Fe, Co or Ni without moments, the gap in r²SCAN+U can be too wide as well as too narrow."], "caution": "The crystal's structure or ground state is in some doubt; see the notes after the results.", "values": {"mean_charges_e": {"Co": 1.5, "As": 2.75, "O": -1.06}, "charges_of_unlike_sites_e": {"O1": -1.03, "O2": -1.09}, "mean_basin_volumes_Å3": {"Co": 7.3, "As": 6.2, "O": 12.2}}, "structure": {"cell": {"a": 5.643, "b": 5.616, "c": 7.886}, "sites": [["Co", "4c", 0.25, 0.25, 0.25], ["As", "4a", 0, 0, 0], ["O", "8h", 0, 0.0236, 0.2282], ["O", "8i", 0.2238, 0.25, 0.0076]], "relaxed_in": "r²SCAN+U (U = 2.3 eV on Co)", "starting_structure": "a calculated one from the Alexandria database"}, "ground_state": {"method": "r²SCAN+U", "program": "our DFT code", "energy_above_hull_meV_per_atom": 86, "magnetic_order": "none"}, "notes_on_the_results": {"notes": ["The remaining notes are on the crystal's structure and ground state.", "Another structure of this formula, one built by analogy with a form of RhAsO₄, in space group I4_1md, lies 57 meV per atom below the crystal."]}, "run_times": {"this_property": ["Our DFT code, r²SCAN+U single point with Bader charges (12 atoms, 300 k-points): 40 s on 4 vCPUs (Intel Xeon)."]}}